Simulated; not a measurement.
{"formula": "Sr8PtSi2O14", "space_group": "C2", "property": "orbital make-up of the electronic states", "method": {"name": "r²SCAN, with Löwdin's projections of the states", "program": "our DFT code", "known_error": "In our tests on 61 crystals, our DFT code and VASP agreed within 0.05 eV on a centre and 1 point on a share nine times in ten, but another choice of orbitals often changes a share by 10 to 60% of itself, and typically moves a centre by 0.1 eV, or by 0.3 for an early metal's d and 0.7 for a metal's p."}, "notes": ["Our DFT code projects the states on free atoms' orbitals, made orthogonal by Löwdin's method, and our own script averages over energy, so counts and shares are approximate.", "A shell's centre is the mean energy of the middle 80% of its filled states, over all its element's atoms, and its marks are the means around their 10% and 90% points. Its count includes its share of the bonds, so a formally empty shell has one too.", "What a shell has below the lowest energy that is counted, as in the 2s bands of N, O and F, is left out, so its count can be short.", "Energies are from the valence-band top, and states are counted down to −12 eV. A shell may have gaps between its marks, so its centre is a mean and needn't be a level. Weight in a distant band can pull a mark far out, and the centre too.", "The shares of the highest filled and the lowest empty state are means over any states that are degenerate with them. Those within 0.3 eV can differ, since a flatter band nearby can outweigh that state.", "The rest of the states lies in shells that aren't named, such as most elements' outer s, or in no orbital, as between the atoms. Most metals' empty p shells aren't projected on, so their neighbours' counts and shares take in part of that weight.", "The empty d shell of Sr is projected on for the shares, and not for the counts.", "The d shell of Sr is wide enough to take in part of the neighbours' states, so its weight in the filled states can be too high.", "These states are calculated without spin–orbit coupling, which would split Pt 5d.", "The remaining notes are on the crystal's structure and ground state.", "In our tests on compounds of Rh, Ir, Pd, Pt or Au with oxygen or a halogen, the gap in r²SCAN was typically 30 to 50% narrower than HSE06's, which may itself be too wide."], "structure": {"cell": {"a": 18.93, "b": 5.729, "c": 7.183, "beta": 110.54}, "sites": [["Sr", "4c", 0.0225, 0, 0.8007], ["Sr", "4c", 0.0924, 0.4808, 0.4596], ["Sr", "4c", 0.167, 0.5014, 0.9956], ["Sr", "4c", 0.1852, 0.9958, 0.292], ["Pt", "2a", 0, 0.5003, 0], ["Si", "4c", 0.1712, 0.9787, 0.7063], ["O", "4c", 0.0383, 0.5033, 0.7598], ["O", "4c", 0.0802, 0.261, 0.1414], ["O", "4c", 0.0799, 0.7381, 0.1406], ["O", "4c", 0.0874, 0.0205, 0.541], ["O", "4c", 0.1737, 0.0283, 0.9315], ["O", "4c", 0.1974, 0.7086, 0.6965], ["O", "4c", 0.2302, 0.1551, 0.6565]], "relaxed_in": "r²SCAN", "starting_structure": "a calculated one from the Materials Project"}, "values": {"filled_shells": {"Pt 5d": {"electrons_per_atom": 7.6, "centre_eV": -3.54, "lower_mark_eV": -5.3, "upper_mark_eV": -0.2}, "Si 3p": {"electrons_per_atom": 0.9, "centre_eV": -4.84, "lower_mark_eV": -5.1, "upper_mark_eV": -3.8}, "O 2p": {"electrons_per_atom": 5.2, "centre_eV": -2.94, "lower_mark_eV": -5.2, "upper_mark_eV": -1.3}}, "shares_within_0.3_eV_of_the_valence_band_top_percent": {"O 2p": 52, "Pt 5d": 40, "Sr 4d": 5, "the rest": 3}, "shares_within_0.3_eV_of_the_conduction_band_bottom_percent": {"Pt 5d": 43, "O 2p": 39, "Sr 4d": 7, "the rest": 10}, "shares_of_the_highest_filled_state_percent": {"O 2p": 51, "Pt 5d": 41, "Sr 4d": 5, "the rest": 3}, "shares_of_the_lowest_empty_state_percent": {"Pt 5d": 43, "O 2p": 36, "Sr 4d": 8, "the rest": 12}}, "ground_state": {"method": "r²SCAN", "program": "our DFT code", "energy_above_hull_meV_per_atom": 3, "magnetic_order": "none"}, "run_times": {"this_property": ["Our DFT code, r²SCAN single point with density of states, 2 runs (25 atoms, 100 k-points, 900-point k-mesh for the density of states): 2.5 to 3.0 min each on 16 vCPUs (AMD EPYC).", "Of these, the runs added for the analysis of the shells (methods run: r²SCAN) used 41 vCPU-minutes.", "Of these, the runs added for the analysis of the band edges (methods run: r²SCAN) used 48 vCPU-minutes.", "A calculation may also rest on runs that weren't added for it."]}}